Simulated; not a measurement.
{"material": "amorphous Al₇₆Zr₂₄ oxide", "nominal_atomic_percent": {"Al": 29.01, "O": 61.83, "Zr": 9.16}, "how_its_cells_were_made": "The learned potential PET-MAD-S 1.6 cooled 6 melts of about 99 atoms (starting temperature 3700 to 4200 K) at 81 to 93 K/ps, with its pressure corrected to DFT's, to 45% of their starting temperature, and then to 300 K in a few ps. VASP, in r²SCAN+rVV10 without spin, then relaxed each glass's atoms and volume at 0 K. Springs kept the hot anions from pairing. So fast a quench leaves more disorder than a real glass has, and the composition may really crystallise or unmix.", "cells": 6, "density": {"method": "The volume that VASP's r²SCAN+rVV10 gave after the learned potential's quench.", "known_error": "It was 4% from the measured density (root mean square) in 45 oxide glasses and dense films.", "g_per_cm3": 3.83}, "thermal_conductivity": {"method": "Calculated by the harmonic theory of Allen and Feldman, in r²SCAN+rVV10 without spin, by our plane-wave PAW DFT code. That relaxed each cell's atoms again at its volume, to 0.003 eV/Å, and found its force constants by perturbation theory, at 500 eV and Γ. They were interpolated to 4×4×4 wavevectors, with the long-ranged forces of the Born charges. A mode's diffusivity sums its couplings to the others by the heat flux, and we gave that sum's delta function a Gaussian's standard deviation of 1.4 to 1.5 meV, which is four spacings of the lower half of the modes. The modes have Bose–Einstein statistics, and the structure is frozen at every temperature. Anharmonicity, the long free paths of sound waves, any electrons' heat and a film's interfaces are left out.", "known_error": "It usually reads low, and it failed its check on films. For about 55 bulk oxide glasses at room temperature, it gave a median 0.8 of the measured value, and 0.65 to 1.1 for eight in ten. About a quarter of those were measured as diffusivities, which we multiplied by our own heat capacities. For 19 oxide and nitride films the median was 0.8 too, but that range was 0.5 to 1.6, and it predicted the changes between one laboratory's films no better than assuming none. In–Zn and In–Ga–Zn oxides read 0.45 to 0.75, and no oxide of Hf or Zr could be checked. Other temperatures are nearly unchecked, and the cold values can be much lower still, as Si₃N₄'s was at 100 K.", "numerical_tests": "In tests on three to fourteen oxide cells each, other k-points, a higher cutoff or HSE06 moved the value at 300 K by under 2%. Twice the atoms moved Al₂O₃'s by 2%, and SiO₂'s by −1 ± 8%. VASP's force constants, with our own sum, agreed within 3% in two cells.", "at_300_k_w_per_m_k": 1.23, "its_standard_error_over_the_cells": 0.02, "by_cell_at_300_k_w_per_m_k": {"1": 1.17, "2": 1.28, "3": 1.19, "4": 1.22, "5": 1.27, "6": 1.27}, "thermal_diffusivity_at_300_k_mm2_per_s": 0.5, "by_temperature_w_per_m_k": {"100 K": 0.487, "150 K": 0.756, "200 K": 0.964, "250 K": 1.12, "300 K": 1.23, "400 K": 1.38, "500 K": 1.47, "600 K": 1.52}}, "minimum_thermal_conductivity": {"method": "Cahill and Pohl's formula, for comparison, with the speeds of sound from Voigt's averages of VASP's r²SCAN+rVV10 elastic constants. For those a learned potential proposed how the ions follow a strain.", "known_error": "For about 75 oxides and nitrides, the value at 300 K was a median 1.0 times the measured one, and 0.7 to 1.6 for eight in ten. Such cells' Young's moduli average about a fifth under the measured ones, so the speeds are probably a tenth low.", "longitudinal_and_transverse_speeds_km_per_s": [7.22, 3.89], "at_300_k_w_per_m_k": 1.3, "at_high_temperature_w_per_m_k": 1.7}, "thermodynamics": {"method": "Our harmonic sums over the same r²SCAN+rVV10 modes of our DFT code, at constant volume.", "known_error": "They weren't checked against measurements. They leave out anharmonicity, expansion, the glass transition and the configurational entropy.", "heat_capacity_j_per_g_k": {"100 K": 0.199, "150 K": 0.342, "200 K": 0.466, "250 K": 0.566, "300 K": 0.644, "400 K": 0.749, "500 K": 0.812, "600 K": 0.851}, "vibrational_entropy_at_300_k_j_per_k_and_mole_of_atoms": 14.5, "zero_point_energy_mev_per_atom": 85.0}, "vibrations": {"method": "Our sums over the same harmonic r²SCAN+rVV10 modes and Allen–Feldman diffusivities of our DFT code, with the cells pooled. A participation ratio is 1 where all atoms share a mode's energy equally.", "known_error": "They weren't checked against measurements. In four cells of various glasses, VASP's wavenumbers agreed within about 5 cm⁻¹ (root mean square). So small a cell describes the lowest band poorly, and overstates a localised mode's participation ratio.", "columns": ["per cent of the modes", "their mean diffusivity in mm²/s", "per cent of the conductivity at 300 K", "their mean participation ratio at Γ", "per cent of the infrared intensity at Γ, by the Born charges of every cell"], "by_wavenumber_per_cm": {"0 to 50": [0.4, 2.184, 2.5, null, 0.0], "50 to 100": [3.0, 0.855, 7.5, 0.22, 0.6], "100 to 150": [5.3, 0.672, 10.2, 0.31, 0.9], "150 to 200": [6.8, 0.605, 11.5, 0.41, 1.9], "200 to 250": [7.5, 0.565, 11.5, 0.45, 3.7], "250 to 300": [7.6, 0.531, 10.3, 0.47, 4.0], "300 to 350": [7.5, 0.503, 9.2, 0.48, 5.5], "350 to 400": [7.2, 0.475, 7.8, 0.48, 7.8], "400 to 450": [6.8, 0.458, 6.6, 0.47, 6.9], "450 to 500": [6.7, 0.429, 5.6, 0.45, 8.2], "500 to 550": [6.2, 0.396, 4.4, 0.42, 10.1], "550 to 600": [6.0, 0.356, 3.5, 0.4, 9.4], "600 to 650": [5.5, 0.31, 2.5, 0.36, 9.2], "650 to 700": [5.1, 0.287, 2.0, 0.33, 8.5], "700 to 750": [4.4, 0.287, 1.5, 0.32, 5.9], "750 to 800": [4.1, 0.275, 1.2, 0.24, 6.5], "800 to 850": [3.8, 0.279, 1.0, 0.23, 5.0], "850 to 900": [3.2, 0.264, 0.7, 0.19, 2.9], "900 to 950": [1.9, 0.229, 0.3, 0.11, 2.1], "950 to 1000": [0.7, 0.142, 0.1, 0.05, 0.9], "1000 to 1050": [0.1, 0.039, 0.0, 0.02, 0.0]}}, "dielectric_response": {"method": "Perturbation theory in r²SCAN+rVV10 by our DFT code, on a shifted 2×2×2 mesh, with the ions' part from the harmonic modes at Γ. One soft mode can dominate that part in a cell, so these are medians over every cell.", "known_error": "These weren't themselves checked against measurements. In 356 oxide cells both constants were a median 2% above those of a method in VASP, whose static constant erred by about 25% against measured oxides. That one was 1.6 to 1.8 times too high for five of nine films with much La or Zr, and only 0.4 to 0.6 of the four highest measured constants, those of Nb₂O₅, SrTa₂O₆, LaLuO₃ and a bismuth borate.", "electronic_dielectric_constant": 3.29, "static_dielectric_constant": 11.9, "mean_born_charges_e": {"Al": 2.86, "O": -2.04, "Zr": 4.68}}, "run_times": ["r²SCAN+rVV10 relaxation, perturbation theory with a field and Allen–Feldman sums in our DFT code, 6 runs (97 to 102 atoms): 277 to 381 s each on 16 vCPUs (AMD EPYC)."]}